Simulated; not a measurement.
{"formula": "SrMg3GeN4", "space_group": "I4_1/a", "property": "spin–orbit splittings at the band edges", "method": {"name": "r²SCAN with spin–orbit coupling", "program": "dft", "known_error": "In our tests on 11 semiconductors with no atom heavier than tellurium, r²SCAN's split-off energies were typically 5% under the measured ones (in Carrier and Wei, arXiv:cond-mat/0403409), while its gaps are usually too narrow, and its spin splittings have had only one test against measurement (Sakano et al., arXiv:1205.3005)."}, "notes": ["The bands, and so the gap, were made self-consistent with spin–orbit coupling, with no atom moved.", "The crystal has an inversion, which with time reversal keeps every level twofold, so no band's spins are split.", "Coordinates of k are in the reciprocal axes of the conventional cell.", "The remaining notes are on the crystal's structure and ground state.", "The gap in r²SCAN is typically 20 to 30% too narrow, by our tests."], "structure": {"origin_choice": 2, "cell": {"a": 11.748, "c": 13.62}, "sites": [["Sr", "16f", 0.2417, 0.0061, 0.3192], ["Mg", "16f", 0.0108, 0.3975, 0.8177], ["Mg", "16f", 0.0225, 0.4096, 0.5605], ["Mg", "16f", 0.0257, 0.4066, 0.0625], ["Ge", "16f", 0.0314, 0.4221, 0.3083], ["N", "16f", 0.056, 0.091, 0.4238], ["N", "16f", 0.0615, 0.0777, 0.1955], ["N", "16f", 0.0793, 0.0771, 0.6856], ["N", "16f", 0.087, 0.0839, 0.945]], "relaxed_in": "r²SCAN", "starting_structure": "a guess, made by putting other elements into another crystal's structure, and relaxing or resizing it with learned potentials"}, "values": {"r²SCAN_gap_without_the_coupling_eV": 2.79, "r²SCAN_gap_with_the_coupling_eV": 2.79, "valence_top_at": "near k = (0, 0, 0.83)", "conduction_bottom_at": "Γ", "valence_spin_splitting_meV": 0, "valence_spin_splitting_coefficient_α_eV_Å": 0, "conduction_spin_splitting_meV": 0, "conduction_spin_splitting_coefficient_α_eV_Å": 0}, "ground_state": {"method": "r²SCAN", "program": "dft", "energy_above_hull_meV_per_atom": 0, "magnetic_order": "none"}, "notes_on_the_results": {"notes": ["Without the coupling, neither edge is a threefold level that lies clear of the other bands, so no split-off energy is given."]}, "run_times": {"this_property": ["r²SCAN+SOC single point with band energies (72 atoms, 16 k-points, with a search for the band edges over many further k-points): 77 s on 16 vCPUs (Intel Xeon)."]}}